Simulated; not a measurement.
{"formula": "C6H5O3PSn", "space_group": "Cc", "property": "Seebeck coefficient against doping and temperature", "of": {"carriers": "electrons"}, "method": {"name": "Boltzmann equation at a constant relaxation time, on HSE06's bands with spin–orbit coupling, as our own script fitted them to its levels and r²SCAN's", "program": "The DFT code and BoltzTraP2 26.3.1", "known_error": "In our only tests with gaps over 1 eV in r²SCAN, on three oxides and TiCoSb, whose gaps reach 2.2 eV, it fell short of all 14 measured coefficients, typically by a third. Our checks add no k-points between the lines that a note describes, so a value can occasionally be off by several times what they show, above all where many bands cross near an edge, as in a supercell."}, "notes": ["Each mass is that of one parabolic band with as many electrons and the same conductivity or Seebeck coefficient.", "The values without an axis are for grains of all orientations side by side. In so low a symmetry the axes are the conductivity's principal ones, which are found anew at each doping and temperature.", "While one sign of carrier conducts, the coefficient depends on how the relaxation time changes with energy, and not on its length. The second set of values has scattering in proportion to the density of states, which in doped crystals missed measurements by more, nearly always falling short, and sometimes had the wrong sign.", "The highest power factor is sought among the dopings of 10¹⁷ to 10²¹ per cm³ that give the coefficient the carriers' own sign, and leave the Fermi level within 0.5 eV of the gap.", "Doping only moves the Fermi level in the static crystal's bands, which is crude at 10²¹ per cm³. Phonon drag and polarons are left out, and whether the crystal can be so doped or so heated isn't calculated.", "The remaining notes are on the crystal's structure and ground state.", "The gap in r²SCAN+rVV10 is typically 20 to 30% too narrow, by our tests."], "caution": "The crystal's structure or ground state is in some doubt; see the notes after the results.", "structure": {"cell": {"a": 4.873, "b": 23.131, "c": 6.821, "beta": 107.19}, "sites": [["Sn", "4a", 0, 0.0594, 0], ["H", "4a", -0.1525, 0.2487, 0.6152], ["H", "4a", 0.1969, 0.4138, 0.8509], ["H", "4a", 0.163, 0.3329, 0.6089], ["H", "4a", 0.1314, 0.1757, 0.6238], ["H", "4a", 0.0923, 0.2568, 0.3762], ["C", "4a", -0.1275, 0.2833, 0.7262], ["C", "4a", 0.065, 0.3763, 0.8572], ["C", "4a", 0.0456, 0.3307, 0.721], ["C", "4a", 0.2475, 0.1745, 0.5107], ["C", "4a", 0.2268, 0.2196, 0.3731], ["C", "4a", 0.4119, 0.1257, 0.5011], ["P", "4a", 0.3857, 0.0628, 0.6486], ["O", "4a", 0.1711, 0.0235, 0.497], ["O", "4a", 0.1808, 0.4669, 0.2241], ["O", "4a", 0.2795, 0.084, 0.8256]], "relaxed_in": "r²SCAN+rVV10", "starting_structure": "a measured one from the Crystallography Open Database"}, "values": {"net_doping_per_cm3": [1e+18, 1e+19, 1e+20, 1e+21], "seebeck_coefficient_microvolt_per_K": {"300 K": [-676, -478, -283, -108], "600 K": [-744, -546, -348, -151], "900 K": [-769, -571, -372, -171]}, "seebeck_coefficient_with_scattering_by_density_of_states_microvolt_per_K": {"300 K": [-603, -406, -218, -74], "600 K": [-701, -503, -307, -124], "900 K": [-746, -548, -350, -157]}, "seebeck_coefficient_by_axis_microvolt_per_K": {"best conducting": {"300 K": [-667, -469, -276, -110], "600 K": [-747, -548, -351, -155], "900 K": [-773, -575, -376, -176]}, "second": {"300 K": [-676, -478, -280, -93], "600 K": [-734, -535, -337, -142], "900 K": [-762, -564, -366, -166]}, "third": {"300 K": [-705, -508, -316, -133], "600 K": [-760, -562, -363, -158], "900 K": [-773, -574, -375, -169]}}, "conductivity_over_relaxation_time_1e18_per_ohm_m_s": {"300 K": [0.012, 0.12, 1.1, 10], "600 K": [0.0093, 0.093, 0.92, 8.2], "900 K": [0.0074, 0.073, 0.73, 6.5]}, "conductivity_over_relaxation_time_by_axis_1e18_per_ohm_m_s": {"best conducting": {"300 K": [0.016, 0.16, 1.6, 14], "600 K": [0.013, 0.13, 1.3, 12], "900 K": [0.01, 0.1, 1.0, 9.3]}, "second": {"300 K": [0.014, 0.14, 1.4, 11], "600 K": [0.011, 0.1, 1.0, 8.8], "900 K": [0.008, 0.08, 0.79, 6.9]}, "third": {"300 K": [0.0045, 0.045, 0.46, 5.3], "600 K": [0.0045, 0.045, 0.45, 4.4], "900 K": [0.0037, 0.037, 0.37, 3.4]}}, "fermi_level_above_the_conduction_band_bottom_eV": {"300 K": [-0.13, -0.07, -0.01, 0.08], "600 K": [-0.33, -0.21, -0.09, 0.05], "900 K": [-0.55, -0.37, -0.19, 0.01]}, "conductivity_mass_in_electron_masses": {"300 K": [2.4, 2.5, 2.5, 2.7], "600 K": [3.0, 3.0, 3.1, 3.4], "900 K": [3.8, 3.8, 3.9, 4.3]}, "seebeck_mass_in_electron_masses": {"300 K": [4.1, 4.1, 4.1, 3.9], "600 K": [3.5, 3.5, 3.4, 3.1], "900 K": [2.8, 2.8, 2.8, 2.5]}, "highest_power_factor_over_relaxation_time_1e10_W_per_m_K2_s": {"300 K": 14, "600 K": 20, "900 K": 20}, "doping_at_that_power_factor_per_cm3": {"300 K": 5e+20, "600 K": 7e+20, "900 K": 8e+20}, "seebeck_coefficient_at_that_power_factor_microvolt_per_K": {"300 K": -157, "600 K": -187, "900 K": -195}, "gap_of_these_bands_eV": 4.57}, "ground_state": {"method": "r²SCAN+rVV10", "program": "dft", "energy_above_hull_meV_per_atom": 118, "magnetic_order": "none"}, "notes_on_the_results": {"notes": ["The bands are r²SCAN's, corrected by a fit to HSE06's own levels at 36 k-points. Near the edges the fit misses a point that is left out of it by about 1 meV, on average.", "The bands have a gap of 4.57 eV, against a gap of 3.84 eV in r²SCAN with spin–orbit coupling.", "Within 0.3 eV of their bottom, the conduction bands have minima at the zone-boundary point k = (0, 0, 0.5) (one valley, shared by 2 bands), at a point near k = (0.39, 0.01, 0.2) (2 valleys, 0.05 eV higher) and at a point near k = (0.42, 0.99, 0.12) (2 valleys, 0.22 eV higher). Here k is in the reciprocal axes of the conventional cell. Valleys with a barrier of under 15 meV between them count as one. Where two bands cross, the interpolation can make the crossing look like a valley.", "The sums count the calculated bands' states within 1.2 eV of the band edges, with BoltzTraP2's limit on the Fermi function's argument (fd._FD_XMAX) set to 60. For the second set, our script finds the mean squared velocity at each energy in bins of 0.005 meV, on up to eight randomly shifted k-meshes.", "BoltzTraP2 interpolated the bands from 784 k-points that symmetry leaves distinct, and misses further points near the edges by about 1 meV. The crystal's lattice planes lie up to 11.6 Å apart, so each k-point near a band edge was put on a line of 16 across the zone, at right angles to those planes. As a check, the sums were repeated with lines of half as many, and with a Fourier series that is smoother from one line to the next, each time with other random shifts. That changes the given tables of Seebeck coefficients and conductivities by 2% or less, with a coefficient's size taken as at least 86 μV/K and at most 500.", "The remaining notes are on the crystal's structure and ground state.", "The crystal's relaxation moved far from the starting structure.", "Its volume ends 7% smaller and its cell's b ends 6% shorter than in the measured structure from which it began. The calculation leaves out thermal and zero-point expansion."]}, "run_times": {"this_property": ["r²SCAN single point (32 atoms, 30 k-points): 25 s on 4 vCPUs (AMD EPYC).", "r²SCAN single point (32 atoms, 120 k-points): 24 s on 16 vCPUs (AMD EPYC).", "r²SCAN single point with band energies, 3 runs (32 atoms, 30 k-points): from 14 s (bands at 10 k-points) to 35 s (bands at 88 k-points) on 16 vCPUs (AMD EPYC), summing to 64 s.", "r²SCAN+SOC single point with band energies, 6 runs (32 atoms, 30 k-points): from 23 s (bands at 6 k-points) to 69 s (bands at 67 k-points) on 16 vCPUs (AMD EPYC), summing to 4.2 min.", "Gaussian-process model of a hybrid's correction to the bands, 3 runs: 1 to 2 s each on 4 vCPUs (Intel Xeon), summing to 5 s.", "HSE06+SOC single point with band energies, 2 runs (32 atoms, 10 k-points, light settings): 5.4 min (bands at 18 k-points) and 6.7 min (bands at 12 k-points) on 16 vCPUs.", "r²SCAN+SOC single point with band energies, 6 runs (32 atoms, 30 k-points): from 88 s to 13 min (both of those: bands at 102 k-points) on 16 vCPUs (Intel Xeon), summing to 28 min.", "BoltzTraP2, band interpolation and Boltzmann transport, 3 runs (32 atoms, 24 bands): from 38 s (434 irreducible k-points) to 61 s (784 irreducible k-points) on 4 vCPUs (AMD EPYC), summing to 2.5 min.", "BoltzTraP2, band interpolation and search for valleys (32 atoms, 24 bands, 176 irreducible k-points): 4 s on 4 vCPUs (AMD EPYC).", "Together these used 12 vCPU-hours."]}}